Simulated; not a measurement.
{"formula": "Er", "space_group": "P6_3/mmc", "property": "surface energy and work function", "of": {"face": "(1 0 -1 1)", "termination": "Er, with Er at 0.45 Å beneath it as cut"}, "method": {"name": "r²SCAN on a slab", "program": "our DFT code", "known_error": "In our r²SCAN tests on four faces of Fe and Ni, work functions were 0.25 to 1.0 eV too low, and Fe's mean surface energy matched measurement; other magnets' are untested."}, "notes": ["The slab was started in the crystal's magnetic order, and no other was tried at the face.", "The surface stress is rough: in our test on one face of a metal, it went from 0.8 to 1.9 N/m with the mesh and the thickness.", "The moments are sizes, for each element's outermost atoms, however deep those lie. Each is within a sphere whose radius is about 0.4 of its atom's shortest bond, so a change in that bond at the face changes the value by that alone.", "The cut breaks 30.4 Er–Er (3.51 to 3.55 Å) bonds per nm², for the two new faces together.", "The slab is bare and stoichiometric. A learned potential (PET-OMat) chose its cut and starting positions, from which r²SCAN relaxed it. A reconstruction may have been missed, and no other thickness was tried.", "The remaining notes are on the crystal's structure and ground state.", "Er is calculated as trivalent, with its 4f electrons held in the core, so their moment and levels are left out. Its PAW file is pslibrary's, regenerated with an added f projector that was set by agreement with VASP.", "r²SCAN can give a metal moments that are too large, or that the real one lacks, and can choose the wrong order."], "structure": {"cell": {"a": 3.553, "c": 5.693}, "sites": [["Er", "2c", "1/3", "2/3", 0.25]], "relaxed_in": "r²SCAN", "starting_structure": "a measured one from the Crystallography Open Database", "slab": {"atoms": 12, "thickness_A": 16.2, "surface_cell": {"a": 3.55, "b": 6.71, "gamma": 74.6}}}, "values": {"surface_energy_J_per_m2": 1.1, "work_function_eV": 3.2, "tensile_surface_stress_averaged_over_directions_N_per_m": 0.5, "outer_atoms_move_out_from_slab_middle_A": {"Er": -0.1}, "moment_within_spheres_of_topmost_atoms_μB": {"Er": 0.29}, "their_moment_within_spheres_in_the_crystal_μB": {"Er": 0.34}}, "measured": ["Measured on Er (P63/mmc): work function 3 eV (polycrystal).", "Measured on Er (P63/mmc): work function 3.05 eV.", "Measured on Er (P63/mmc): work function 3.25 eV (polycrystal)."], "ground_state": {"method": "r²SCAN", "program": "our DFT code", "energy_above_hull_meV_per_atom": 0, "magnetic_order_without_4f_moments": "ferromagnetic"}, "run_times": {"this_property": ["The learned potential PET-OMat, first guess at the structure, which DFT may not use (2 atoms): 6 s on 4 vCPUs (AMD EPYC).", "The learned potential PET-OMat, screening and relaxations of candidate slabs, 3 runs (at most 96 atoms): from 13 s (1 face) to 56 s (12 faces) on 16 vCPUs, summing to 97 s.", "Our DFT code, r²SCAN relaxation in a fixed cell, 3 runs (spin-polarised, cell with vacuum): from 16 s (6 atoms, 121 k-points, 3 steps) to 1.7 min (12 atoms, 66 k-points, 4 steps) on 16 vCPUs (AMD EPYC), summing to 2.9 min.", "Our DFT code, r²SCAN single point, 4 runs (spin-polarised): from 21 s (2 atoms, 3,072 k-points) to 2.3 min (2 atoms, 3,456 k-points) on 4 vCPUs (AMD EPYC), summing to 5.6 min.", "Our DFT code, r²SCAN single point, 2 runs (spin-polarised, cell with vacuum): 1.7 min (10 atoms, 160 k-points) and 3.5 min (12 atoms, 144 k-points) on 16 vCPUs (AMD EPYC).", "Together these used 3.0 vCPU-hours.", "These runs were for 3 cuts of its faces together."]}}